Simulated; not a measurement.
{"title": "Selective deposition: a molecule's loss from a full layer of SiMe₂(C₂H₄CF₃)(NMe₂) [(dimethylamino)dimethyl(3,3,3-trifluoropropyl)silane] on bare Mo(110), by heat", "notation": "A star marks what is bound to the surface. Where an atom or a bond is called the face's, it may be the layer's.", "scope": "Only a few sorts of loss were searched, and “the by-product” is whatever leaves the layer. The molecule's going back as it came isn't among them. What a scission leaves on the metal wasn't followed further.", "series": [{"series": "Selective deposition: a molecule's loss from a layer of SiMe₂(C₂H₄CF₃)(NMe₂) [(dimethylamino)dimethyl(3,3,3-trifluoropropyl)silane] on each surface, by heat", "what_changes": "the surface"}, {"series": "Selective deposition: a molecule's loss from a layer of each inhibitor on bare Mo(110), by heat", "what_changes": "the inhibitor"}], "method": {"slab": "The slab was cut from the bulk crystal, with 4 atomic layers. The lowest 2 are held at the bulk's places. Its pattern was then repeated in a wider cell. It carries a layer of SiC₇H₁₅NF₃ from SiMe₂(C₂H₄CF₃)(NMe₂), held by C–Mo and N–Mo bonds (SiMe₂(C₂H₄CF₃)(NMe₂) → SiC₇H₁₅NF₃* + ½ H₂), with 3 in the cell, or 2.0 per nm². Learned potentials proposed that packing, and it's full by our own criterion. For each sort of loss up to three molecules were tried, from the half that the potential finds better held (or the nearest pairs, for a disulfide), and the easiest is given. A weaker one may go sooner, and the last ones later. For this record DFT relaxed all but the 44 held atoms of the slab's 169 (Mo₈₈Si₃C₂₁H₄₅N₃F₉), in a periodic cell of 12.96 by 13.34 Å at 117° (1.54 nm²) that is 30 Å high.", "dft": "Plane-wave PAW DFT, with a cutoff of 570 eV (around which the plane waves fade out), a 2×2 mesh of k-points shifted from Γ by 0.5 and 0.5 of a step, Gaussian smearing of 0.2 eV and a dipole correction. Structures were converged on r²SCAN+rVV10's own forces, to 0.03 eV/Å unless a doubt says otherwise, by our optimiser, in which a learned potential only chooses the next point. Each energy is then a single point with a search for lower electronic states, magnetic ones included. The values in optB88-vdW, rev-vdW-DF2 and RPBE are such single points on r²SCAN+rVV10's structures, and not those methods' own minima or saddles. RPBE has no dispersion term, so can put a state that dispersion binds, as it does a large adsorbed molecule, far too high.", "search_for_reactions": "The sorts of reaction were chosen by rule, from the molecule's groups and the face's sites. Each was searched with the potential PET-MAD (PET-MAD-S 1.6, learned from r²SCAN without spin), with D3(BJ) added, from many conformers at a few sites of each kind, by climbing from half-made bonds and by driving them. DFT followed the likeliest paths of the likeliest sorts, going by their tops and by how firmly their products are held. A product is its own path's, and a lower one may lie at another site. A saddle has a negative curvature in DFT, and was followed down on both sides. No barrier was searched for between the layer and a path's own start. A lower path, or another reaction altogether, may exist.", "warnings": "The optimiser's points go through the program's interface for dynamics, which can warn of a trajectory's energy whenever the search jumps to an unrelated structure. A real change of electronic state at a given structure shows against its single point, and is then listed as a doubt.", "states": "All of these are r²SCAN+rVV10's, unless a key names another method. An atom's number is its place in the cell, and a bonded neighbour is any atom within about 1.3 times the sum of the covalent radii, which at a saddle can be a mere contact. Energies count from the surface before the step, with any arriving gas far away. An imaginary wavenumber is from DFT's curvature along a direction that the optimiser's model gave, so its size is a lower limit. The dipole is the whole cell's, and is positive where its positive end is on top. Lists of vibrations hold the other atoms still, and so can give a smaller imaginary one. Positions are those of the molecule and the atoms that hold it, with the vacuum along +z."}, "known_errors": ["This method's transition states missed our check against measurements: r²SCAN+rVV10 put 18 of 19, mostly of small molecules on silicon and metals, lower against the gas than experiments do, and was off by 0.38 eV on average (76% of their mean size, or 3.7 decades in a rate at 250 °C), and rev-vdW-DF2 by 0.30 eV (59%). A second check judged r²SCAN+rVV10's mean errors by pass marks that we fixed beforehand. Its measurements are mostly of small molecules, and its desorptions mostly of weakly bound ones, near 200 K. The 55 free-energy barriers to desorption from metals were 22% off, mostly too high, which passes, but is no better than guessing one value for all (rev-vdW-DF2 was 30% off, mostly too low, and misses). Without Au and Ag r²SCAN+rVV10's error is 32%, which would miss. The 31 on bare oxides and graphite were 18% off, which passes (rev-vdW-DF2 was 29% off, and misses). The 20 prefactors of desorption were 1.5 decades off, mostly too high, which only just passes, but is no better than guessing one value for all. The 16 free-energy barriers to a first reaction on metals were 26% off, mostly too low, which misses (rev-vdW-DF2 was 26% off, mostly too low, and misses). The 14 free-energy barriers to a layer's decomposition on metals were 51% off, mostly too high, which misses, and is no better than guessing one value for all (rev-vdW-DF2 was 50% off, and misses). The worst was four times too high, in a perfect layer that left its fragments no free site, and 3 more layers gave no value. The 10 chances that a precursor reacts at a collision were 4.2 decades off, too high in 8, which misses, and is no better than guessing one value for all (rev-vdW-DF2 was 4.0 decades off, too high in 8, and misses). About half of those references are our estimates from the dose that saturates a face, whereas the calculation is for its best site. The 12 chances that H₂ or CH₄ reacts at a collision with a metal were 1.6 decades off, too high in 12, which passes (rev-vdW-DF2 was 1.0 decades off, too high in 10, and passes). The 43 full layers' densities were 27% off, which misses. On metals the outcome was right for 42 of 43 molecules that react on heating, and 18 of 27 that leave whole, which misses. Another 5 of its slowest cases hadn't ended. No rate was checked for a precursor of Mo, Ru or Hf, on a native oxide, or for any precursor on a layer.", "Outside the rates, energies are electronic ones, extrapolated to no smearing, with no zero-point, thermal or entropy terms and no spin–orbit coupling. They hold for this slab and coverage, and the slab's size wasn't varied for this case.", "The layer is one small, perfect patch, and its neighbours' rearranging adds noise to every energy. A molecule beside a gap, a step or an earlier loss may go much sooner. One that has made further bonds to the face or to its neighbours, which this layer leaves out, may go much later.", "These are calculated steps on ideal slabs, and no forecast of whether or where a film grows, even where the methods agree. A rule that we built on such steps called 22 of 50 published cases of selective deposition rightly (44%), where always saying “no selectivity” gets 25."], "doubts": ["Only the scission of one of each molecule's Si–C bonds was searched. Its other bonds may part far sooner.", "Some of these results are doubtful; see the notes after them."], "reactions": [{"sort": "Si–C scission", "equation": "C₇H₁₅F₃NSi* → CH₂* + C₆H₁₃F₃NSi*", "reacting_bonds": {"where_the_path's_search_began": "with the Si brought to a Mo atom bonded to ten Mo and one N, for the first molecule that was tried", "bonds_to_break": ["Si116–C121"], "pairs_that_the_search_drew_together": ["Si116–Mo83"], "bonds_free_to_break_or_stay": ["N135–Mo83"]}, "outcome": "One saddle was found on the path.", "reference": "Its energies count from another form of the surface, 0.03 eV below the prepared one in r²SCAN+rVV10.", "values": [{"quantity": "energy of the highest saddle, from the surface before it", "eV": {"r²SCAN+rVV10": 0.33, "optB88-vdW": 0.4, "rev-vdW-DF2": 0.31, "RPBE": 0.56}, "agreement": "The slab's 3 methods with dispersion agree on the sign, and span 0.09 eV, or 27% of r²SCAN+rVV10's value. RPBE, without dispersion, has the same sign as r²SCAN+rVV10."}, {"quantity": "reaction energy with all the products on the surface, from the surface before it", "eV": {"r²SCAN+rVV10": -0.35, "optB88-vdW": -0.12, "rev-vdW-DF2": -0.25, "RPBE": 0.23}, "agreement": "The slab's 3 methods with dispersion agree on the sign, and span 0.23 eV, or 66% of r²SCAN+rVV10's value. RPBE, without dispersion, has the opposite sign to r²SCAN+rVV10."}], "states": [{"state": "the path's start", "is": "a minimum", "energy_eV": 0.0, "lengths_Å": {"Si116–C121": 1.86, "Si116–Mo83": 3.53, "N135–Mo83": 2.43}}, {"state": "the saddle", "is": "a saddle", "energy_eV": 0.33, "lengths_Å": {"Si116–C121": 2.09, "Si116–Mo83": 3.23, "N135–Mo83": 2.34}, "imaginary_wavenumber_per_cm": 146, "bonded_neighbours_Å": {"Mo83": "N135 2.34, 10 Mo at 2.71 to 3.18", "Si116": "N135 1.85, C117 1.92, C129 1.93, C121 2.09, Mo87 2.80", "C121": "H123 1.10, H122 1.14, Si116 2.09, Mo87 2.16, Mo67 2.35, Mo69 2.46", "N135": "C134 1.47, C136 1.48, Si116 1.85, Mo83 2.34"}, "bader_charges_e": {"Mo83": 0.23, "Si116": 2.5, "C121": -1.08, "N135": -1.45}, "work_function_eV": 3.87, "dipole_e_Å": 0.85}, {"state": "the path's end", "is": "a minimum", "energy_eV": -0.35, "lengths_Å": {"Si116–C121": 3.49, "Si116–Mo83": 2.95, "N135–Mo83": 2.32}, "bonded_neighbours_Å": {"Mo83": "N135 2.32, 10 Mo at 2.65 to 3.18", "Si116": "N135 1.85, C117 1.90, C129 1.92, Mo87 2.65, Mo82 2.77", "C121": "H123 1.09, H122 1.18, Mo69 2.10, Mo67 2.21, Mo70 2.44, Mo87 2.69", "N135": "C134 1.46, C136 1.47, Si116 1.85, Mo83 2.32"}, "bader_charges_e": {"Mo83": 0.25, "Si116": 1.82, "C121": -0.91, "N135": -1.45}, "work_function_eV": 3.86, "dipole_e_Å": 0.86, "other_bonds_since_the_reactants": "Mo69–C121, Mo70–C121, Mo82–Si116 and Mo87–Si116 formed"}], "vibrations_at_its_top": {"method": "r²SCAN+rVV10, harmonic, with imaginary wavenumbers written as negative", "moving_atoms": "C2H5Si", "zero_point_energy_less_the_reactants_eV": -0.04, "wavenumbers_per_cm": [3094, 3075, 3000, 2930, 2515, 1464, 1443, 1393, 1266, 861, 787, 752, 699, 623, 601, 518, 434, 429, 329, 305, 288, 203, 171, -114]}, "positions_Å": {"the saddle": "Mo67 6.04 6.43 12.59; Mo69 3.87 8.57 12.62; Mo83 8.76 7.01 12.68; Mo87 6.53 9.19 12.66; Si116 7.42 8.49 15.23; C117 6.56 8.14 16.91; C121 5.62 8.04 14.25; H122 5.70 6.94 14.55; H123 4.82 8.38 14.93; C129 8.44 10.02 15.79; C134 9.87 7.26 15.60; N135 8.54 7.04 15.01; C136 8.05 5.78 15.62", "the path's end": "Mo67 6.17 6.44 12.61; Mo69 3.81 8.62 12.57; Mo70 3.42 5.94 12.63; Mo82 9.09 9.73 12.64; Mo83 8.76 6.98 12.71; Mo87 6.46 9.11 12.74; Si116 7.90 8.72 14.93; C117 6.66 8.59 16.37; C121 4.78 7.44 14.01; H122 4.92 6.28 14.21; H123 4.69 7.81 15.03; C129 8.95 10.15 15.66; C134 10.27 7.25 15.48; N135 8.88 7.15 15.03; C136 8.26 6.04 15.75"}}], "rates": {"about": "Rates are by transition-state theory, from each named method's energies on r²SCAN+rVV10's structures, with a value for each temperature. The spread is the range of the methods' logarithms. rev-vdW-DF2 and optB88-vdW are close kin, so their agreement shows little. Gases are ideal, with their translation, rigid rotation, symmetry number and spin. Calculated vibrations are r²SCAN+rVV10's harmonic ones, of the whole molecule and of the surface's light atoms that it engages. A small imaginary one counts as real, and any under 50 cm⁻¹ is raised to that. Estimated vibrations come from a rule of ours, which turns a gas's rigid motions into soft vibrations and is fitted to calculated ones, so their prefactors are only typical ones. On 919 calculated states, most of them outside that fit, it misses the free energy's thermal part by 12% on average (about 13-fold in a rate at 280 °C), and by far more with bulky ligands, so it's shifted to match a like calculated state where there is one. “At once” marks a constant over kT/h, about 10¹³ s⁻¹, where this theory fails and no spread is given. A reaction's rate is how fast an unreacted site is converted for good, if that were its only reaction. A product can fall back until its by-product leaves, or until a further step uses it up, which is assumed to take a second. Only the time that a site spends unreacted is counted, so a rate can exceed that step's. Tunnelling, other conformers and a weakly bound molecule's free gliding are left out, so the spread isn't the whole error. These are single steps on an ideal face, and not rates of growth.", "celsius": [150, 250, 350, 450], "reactions": [{"equation": "C₇H₁₅F₃NSi* → CH₂* + C₆H₁₃F₃NSi*", "note": "By r²SCAN+rVV10 at 150 °C its product mostly falls back, so its rate rests on the assumed further step, and would be higher if that is quicker, as when its parts move apart on the metal or one of them desorbs.", "vibrations": "calculated and estimated", "over_its_transition_state": {"log10_prefactor_per_second_at_250_C": 13.0, "arrhenius_activation_energy_eV_at_250_C": {"r²SCAN+rVV10": 0.32, "rev-vdW-DF2": 0.29, "optB88-vdW": 0.38}, "log10_rate_constant_per_second": {"r²SCAN+rVV10": [9.3, 10.0, 10.5, 10.8], "rev-vdW-DF2": [9.5, 10.2, 10.7, 11.0], "optB88-vdW": [8.5, 9.4, 9.9, 10.4], "spread": [1.0, 0.8, 0.8, 0.6]}}, "log10_reverse_rate_constant_per_second": {"r²SCAN+rVV10": [4.9, 6.5, 7.6, 8.4], "rev-vdW-DF2": [6.3, 7.7, 8.6, 9.3], "optB88-vdW": [6.8, 8.0, 8.9, 9.6], "spread": [1.9, 1.5, 1.3, 1.2]}, "log10_rate_of_first_reaching_its_product_per_site_per_second": {"r²SCAN+rVV10": [9.3, 10.0, 10.5, 10.8], "rev-vdW-DF2": [9.5, 10.2, 10.7, 11.0], "optB88-vdW": [8.5, 9.4, 9.9, 10.4], "spread": [1.0, 0.8, 0.8, 0.6]}, "log10_rate_per_site_per_second": {"r²SCAN+rVV10": [4.4, 3.5, 2.8, 2.4], "rev-vdW-DF2": [3.2, 2.5, 2.0, 1.7], "optB88-vdW": [1.7, 1.3, 1.0, 0.8], "spread": [2.7, 2.2, 1.8, 1.6]}}]}, "notes_on_the_results": {"doubts": ["In C₇H₁₅F₃NSi* → CH₂* + C₆H₁₃F₃NSi* nothing was followed to the gas. Its products lie where the path ended, which may be far above their lowest places. So the molecule may decompose nearly as fast as it crosses that top."]}, "run_times": ["r²SCAN+rVV10 relaxation, with the learned potential PET-MAD choosing the steps, 3 runs (169 atoms): 433 to 1,443 s each on 16 vCPUs (AMD EPYC, Intel Xeon).", "r²SCAN+rVV10 single point, with a search for lower electronic states, 6 runs (169 atoms): 1,464 to 4,828 s each on 16 vCPUs (AMD EPYC, Intel Xeon).", "search for the step's paths with the learned potential PET-MAD and D3(BJ) (169 atoms): 3,409 s on 32 vCPUs (AMD EPYC).", "r²SCAN+rVV10 search for saddles and their ends in the DFT code, with the learned potential PET-MAD choosing the steps (169 atoms): 9,245 s on 16 vCPUs (Intel Xeon).", "rev-vdW-DF2 single point, with a search for lower electronic states (169 atoms): 2,021 s on 16 vCPUs (Intel Xeon).", "optB88-vdW single point, with a search for lower electronic states (169 atoms): 997 s on 16 vCPUs (AMD EPYC).", "RPBE single point, with a search for lower electronic states (169 atoms): 2,589 s on 16 vCPUs (Intel Xeon).", "rev-vdW-DF2 single points on 2 structures in the DFT code, with a search for lower electronic states (169 atoms): 1,863 s on 16 vCPUs (Intel Xeon).", "optB88-vdW single points on 2 structures in the DFT code, with a search for lower electronic states (169 atoms): 2,097 s on 16 vCPUs (Intel Xeon).", "RPBE single points on 2 structures in the DFT code, with a search for lower electronic states (169 atoms): 1,786 s on 16 vCPUs (AMD EPYC).", "r²SCAN+rVV10 force constants by finite differences in the DFT code, 2 runs (169 atoms): 3,010 to 3,450 s each on 16 vCPUs (AMD EPYC)."]}